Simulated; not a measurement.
{"fragment": "C2H4", "formula": "C2H4", "covered_by": "Si*, 18 in the cell, or 15.4 a nm²", "face": "CoSi(100)", "about": "Part of a network of reactions for the thermal atomic layer deposition of CoSi on itself. The slab was cut from the crystal at rev-vdW-DF2's lattice (a = 4.419 Å), and is 7.5 Å thick, with its lowest 50% of atoms held and Co and Si outermost. In rev-vdW-DF2 it had the lowest surface energy, by only 1 to 3%, of 29 endings of 6 low-index faces that aren't polar, each in its smallest cell, at chemical potentials midway between those of the film's equilibria with its two neighbouring solids. In rev-vdW-DF2's tests of this slab with Cl, CO and an adatom, a finer k-mesh than the energies' moved an energy of adsorption by up to 0.008 eV (0.5%), a wider cell (where the site was the same) by 0.005 eV (0.3%), and more held layers by 0.01 eV (0.7%), where the percentages are of those energies' mean size. The clean slab has no moment in rev-vdW-DF2, but r²SCAN+rVV10 has a magnetic state that is 20 meV an atom lower, which isn't used.", "method": "Plane-wave PAW DFT in our DFT code. rev-vdW-DF2 made the structures and vibrations, from starts that learned potentials proposed, and r²SCAN+rVV10, optB88-vdW and RPBE are single points on those structures. optB88-vdW is close kin to rev-vdW-DF2, so their agreement shows little. RPBE has no dispersion, so it binds large fragments too weakly, to the slab and to each other. A star marks what is adsorbed. Energies are electronic, with no zero-point energy unless they say so. PET-MAD ran with D3 dispersion. The slab is Co48Si48, with its lowest 48 atoms held, in a cell of 1.17 nm² by 25 Å, with a dipole correction. Its k-mesh is 2×2 shifted for structures and 3×3 for energies, which are extrapolated from a Gaussian smearing of 0.2 eV. Each energy had a search for lower electronic states. rev-vdW-DF2's also tested for a magnet, and the other methods have spin only where it found one. In a bond or a structure the slab's atoms are marked (s) and the layer's (l), and z is from the slab's highest atom under the layer alone. Atoms count as bonded within 1.22 times the sum of their covalent radii plus 0.1 Å, and hollows of different stacking aren't told apart. Wavenumbers are with the slab held still, so by the reduced mass the stretch of a bond to one of its atoms is too low, by up to about half where that atom is much the lighter. The layer is held still too, so the stretch of a heavy atom's bond to one of its light atoms can be several times too low. The layer serves as the surface. Its atoms stay near their places in the lowest arrangement found in which all touch the slab, and none of the slab's moves by over about 1.8 Å. Each energy is taken against that layer alone. Whatever the equation names is added to the whole layer. Whether such a layer would form, or last at a process's temperature, isn't tested here.", "the_layer_alone_in_rev-vdW-DF2": {"copies_by_their_bonds": {"Si to 1 Co and 1 Si": 10, "Si to 1 Co and 2 Si": 2, "Si to 2 Co and 2 Si": 2, "Si to 2 Co and 3 Si": 2, "Si to 2 Co and 1 Si": 1, "Si to 1 Co": 1}, "contacts_of_bonding_length_between_copies": {"Si–Si": 27}}, "known_errors": ["Against 9 binding energies of H, O and small molecules on Ru, Rh and Ir, derived from measurements, the mean absolute error was 0.33 eV (29% of the mean size) in rev-vdW-DF2, 0.49 (43%) in r²SCAN+rVV10, 0.33 (29%) in optB88-vdW and 0.29 (25%) in RPBE. In rev-vdW-DF2, all of them were too strong. RPBE's error is mostly that of NH₃ and two alkanes, which it binds too weakly or not at all. In rev-vdW-DF2, 7 differences between them of over 0.2 eV (0.61 on average) were 25% off, and 100% had the right sign. So rev-vdW-DF2 missed our pass mark (0.2 eV and 25%, with differences under 50% off and 85% right in sign). Trends between faces are barely tested. No measured case had a halogen, a precursor or a large ligand, or was on Mo or a compound.", "That check is of clean faces. Among spectators only two values were checked, water's binding among O on Ru and CO's barrier to burning among O on Rh (with 0.44 of a layer, against the measured 0.5), and the mean absolute error was 0.18 eV (20% of the mean size) in rev-vdW-DF2, 0.33 (37%) in r²SCAN+rVV10, 0.18 (21%) in optB88-vdW and 0.27 (30%) in RPBE. These are too few for a pass.", "A lower arrangement may exist. A fragment that is no step's reactant has seldom had such a start.", "Of 161 random states and tops on covered faces, a search twice as long from another seed found one lower by over 0.1 eV for 29 (18%), by 1.12 eV at most, and only a higher one for 25. It found one for 1 of the 2 that had none.", "In 14 random cases with no spin in the narrower cells, VASP's r²SCAN+rVV10 gave the saddles' heights over their two ends within 0.008 eV of this program's on average (1.0% of their mean size), and 0.04 eV at worst."], "search": "The learned potential PET-MAD relaxed 40 starts, and then 16 changes to the lowest. Another learned potential relaxed the lowest again, with more starts. DFT relaxed 2 of the proposed structures.", "reaction": "C2H4(g) → C2H4*", "its_energy_eV": {"covered": {"rev-vdW-DF2": -1.79, "r²SCAN+rVV10": -1.96, "optB88-vdW": -1.78, "RPBE": -1.19, "range": "0.77 eV, 46% of their mean size (0.18 eV without RPBE)", "signs": "agree"}, "clean": {"rev-vdW-DF2": -1.32, "r²SCAN+rVV10": -1.47, "optB88-vdW": -1.27, "RPBE": -0.69}}, "rise_from_the_clean_face_eV": {"rev-vdW-DF2": -0.47, "r²SCAN+rVV10": -0.49, "optB88-vdW": -0.51, "RPBE": -0.5, "range": "0.04 eV, 8% of their mean size (0.04 eV without RPBE)", "signs": "agree"}, "in_rev-vdW-DF2": {"bonded": "C to 1 Si (×2)", "bonded_on_the_clean_face": "C to 1 Co (×2)", "bonds_to_the_slab_Å": {"C1–Si(l)": [1.92], "C4–Si(l)": [1.91]}, "own_bonds_Å": {"C1–H2": 1.1, "C1–H3": 1.1, "C1–C4": 1.54, "C4–H5": 1.1, "C4–H6": 1.1}, "bader_charge_e": -1.23, "bader_charges_e": {"C1": -0.64, "H2": 0.01, "H3": 0.01, "C4": -0.64, "H5": 0.01, "H6": 0.01}, "work_function_eV": {"the_layer_alone": 4.58, "with_it": 4.34}, "structure_Å": "C1 0.00 0.00 3.66; H2 -0.77 -0.35 4.36; H3 0.90 -0.60 3.85; C4 0.30 1.50 3.81; H5 1.09 1.70 4.55; H6 -0.60 2.04 4.13; Si(l) -0.60 -0.39 1.88; Si(l) 0.76 2.23 2.10"}, "doubts": ["Some of these results are doubtful; see the notes after them."], "notes_on_the_results": {"doubts": ["C2H4* moves an atom of the slab or the layer by 0.88 Å, so it doesn't simply lie on the face as that was cut."]}, "run_times": ["a search for a fragment's layers with the learned potential PET-MAD (120 atoms): 4,148 s on 16 vCPUs (AMD EPYC).", "anneals by molecular dynamics, and relaxations with a learned potential, and not DFT (114 atoms): 152 s on one shared H100.", "relaxations with a learned potential, and not DFT, 2 runs (114 to 120 atoms): 2 to 10 s each on one shared H100.", "rev-vdW-DF2 relaxation of a slab in our DFT code, 7 runs (114 to 120 atoms): 94 to 331 s each on 16 vCPUs (AMD EPYC, Intel Xeon).", "rev-vdW-DF2 single point on a slab in our DFT code, with a search for lower electronic states, 4 runs (114 to 120 atoms): 40 to 974 s each on 16 vCPUs (AMD EPYC, Intel Xeon).", "a search for a fragment's poses with the learned potential PET-MAD (120 atoms): 248 s on 16 vCPUs (Intel Xeon).", "r²SCAN+rVV10 single point on a slab in our DFT code, with a search for lower electronic states, 2 runs (114 to 120 atoms): 174 to 251 s each on 16 vCPUs (AMD EPYC, Intel Xeon).", "optB88-vdW single point on a slab in our DFT code, with a search for lower electronic states, 2 runs (114 to 120 atoms): 145 to 189 s each on 16 vCPUs (Intel Xeon).", "RPBE single point on a slab in our DFT code, with a search for lower electronic states, 2 runs (114 to 120 atoms): 67 to 122 s each on 16 vCPUs (Intel Xeon).", "rev-vdW-DF2 force constants of an adsorbate by finite differences in our DFT code (120 atoms): 692 s on 16 vCPUs (AMD EPYC)."]}